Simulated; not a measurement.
{"material": "amorphous Si₀.₇Y₀.₃O₁.₃₅N₀.₃₄ on GaN", "family": "amorphous insulators on GaN and silicon carbide", "design": {"channel": "GaN", "host": "Si", "guest": "Y", "share": 0.3, "nitrogen": 0.2}, "what": "one periodic stack of amorphous Si₀.₇Y₀.₃O₁.₃₅N₀.₃₄ and GaN(0001), with two interfaces", "formula": "Ga120Y13H18N137O65Si31", "method": "Quenched from the melt with the learned potential PET-MAD, and partly relaxed in r²SCAN with the channel's inner planes held. The barriers use this stack's line-up, HSE06 edges for the channel, and dielectric-dependent PBE0 edges for the vibrating glass. The channel is two mirrored halves, whose backs are capped with hydrogen and face each other across a gap.", "check_against_measurements": {"summary": "Barriers for holes were compared with 18 photoemission values from three groups, mostly of simple oxides on GaN. A change of insulator within one group's values was 0.63 eV off, against 1.03 eV for predicting no change, but among the metal oxides alone it was hardly better than predicting no change. Barriers for electrons failed the same check (1.6 eV off, no better than no change), and oxynitrides, the interface's own dipole and the other properties are unchecked.", "properties": {"barrier for holes": {"bar": "missed, with an error in a change of 0.63 eV, where 0.5 was allowed and predicting no change gives 1.03", "least_change_taken_as_resolved": "0.65 eV"}}, "failed": {"barrier for electrons": "an error in a change of 1.63 eV, against a bar of 0.50 and 1.60 for predicting no change"}}, "known_limit": "Against 12 measured cases on GaN and SiC, ten of this method's conduction edges were within about 0.8 eV, as often high as low. MgO's was about 3 eV too low, and that of an oxide of Al and Ti 1.5 eV too high. So a change in the barrier for electrons between insulators was no better than predicting none.", "caveats": ["By our own rule, a cell is partly crystallised if its cations' strongest Bragg peak is over half a perfect crystal's. Glassy ones have 0.15 to 0.4 of it, and some lie between.", "The hybrid's gaps of these glasses can miss those of real films by about 2 eV either way. Silica's is 9.9 eV against a measured 8.9 (Afanas'ev and Stesmans, 2000), and MgO's barriers on GaN are 2.3 eV for holes and 0.1 for electrons, against a measured 1.2 and 2.8 (Supardan and colleagues, 2019)."], "against_photoemission": "This very pair wasn't compared. In the check's SiO₂ on GaN, the barrier for holes is within 0.1 eV of the median of 2 series of measurements (whose values span 1.2 eV). Nitrogen moves the valence edge, and this design may miss by another amount.", "quench_ps": 13.8, "partly_crystallised": false, "strongest_bragg_peak_of_the_cations": 0.16, "barriers_ev": {"electrons": 2.455, "holes": 0.615}, "r2scan_gap_at_one_k_point_ev": 1.589, "largest_force_left_ev_angstrom": 0.088, "structure_from_learned_potential": {"lattice_angstrom": [[9.567, 5.524, 0.0], [-9.567, 5.524, 0.0], [0.0, 0.0, 46.657]], "sites_fractional": [["Ga", 0.9841, 0.4907, 0.6014], ["Ga", 0.1664, 0.8389, 0.599], ["Ga", 0.003, 0.0009, 0.5993], ["Ga", 0.1617, 0.3281, 0.6025], ["Ga", 0.3259, 0.6605, 0.6056], ["Ga", 0.3309, 0.1708, 0.5986], ["Ga", 0.501, 0.5033, 0.6035], ["Ga", 0.6626, 0.8333, 0.6], ["Ga", 0.4907, 0.9926, 0.5974], ["Ga", 0.6562, 0.3281, 0.5974], ["Ga", 0.8341, 0.6742, 0.6048], ["Ga", 0.8296, 0.1644, 0.6024], ["N", 0.1585, 0.6611, 0.5904], ["N", 0.3307, 0.0039, 0.5853], ["N", 0.1637, 0.1674, 0.5856], ["N", 0.3298, 0.4977, 0.5901], ["N", 0.4888, 0.8216, 0.5866], ["N", 0.4976, 0.3388, 0.5864], ["N", 0.6672, 0.6683, 0.5884], ["N", 0.8349, 0.002, 0.5877], ["N", 0.6626, 0.1632, 0.5862], ["N", 0.8248, 0.501, 0.5882], ["N", 0.9989, 0.8336, 0.5863], ["N", 0.9957, 0.3318, 0.5886], ["Ga", 0.1666, 0.6655, 0.5467], ["Ga", 0.333, 0.0007, 0.5443], ["Ga", 0.166, 0.1669, 0.5448], ["Ga", 0.3333, 0.5001, 0.5471], ["Ga", 0.498, 0.8302, 0.5454], ["Ga", 0.4995, 0.3348, 0.5449], ["Ga", 0.6673, 0.6664, 0.5465], ["Ga", 0.8338, 0.0006, 0.5457], ["Ga", 0.6669, 0.1662, 0.5449], ["Ga", 0.8329, 0.5016, 0.5459], ["Ga", 0.9992, 0.833, 0.5452], ["Ga", 0.9997, 0.3328, 0.5462], ["N", 0.0, 0.5, 0.532], ["N", 0.1667, 0.8333, 0.532], ["N", 0.0, 0.0, 0.532], ["N", 0.1667, 0.3333, 0.532], ["N", 0.3333, 0.6667, 0.532], ["N", 0.3333, 0.1667, 0.532], ["N", 0.5, 0.5, 0.532], ["N", 0.6667, 0.8333, 0.532], ["N", 0.5, 0.0, 0.532], ["N", 0.6667, 0.3333, 0.532], ["N", 0.8333, 0.6667, 0.532], ["N", 0.8333, 0.1667, 0.532], ["Ga", 0.0, 0.5, 0.49], ["Ga", 0.1667, 0.8333, 0.49], ["Ga", 0.0, 0.0, 0.49], ["Ga", 0.1667, 0.3333, 0.49], ["Ga", 0.3333, 0.6667, 0.49], ["Ga", 0.3333, 0.1667, 0.49], ["Ga", 0.5, 0.5, 0.49], ["Ga", 0.6667, 0.8333, 0.49], ["Ga", 0.5, 0.0, 0.49], ["Ga", 0.6667, 0.3333, 0.49], ["Ga", 0.8333, 0.6667, 0.49], ["Ga", 0.8333, 0.1667, 0.49], ["N", 0.1667, 0.6667, 0.4763], ["N", 0.3333, 1.0, 0.4763], ["N", 0.1667, 0.1667, 0.4763], ["N", 0.3333, 0.5, 0.4763], ["N", 0.5, 0.8333, 0.4763], ["N", 0.5, 0.3333, 0.4763], ["N", 0.6667, 0.6667, 0.4763], ["N", 0.8333, 1.0, 0.4763], ["N", 0.6667, 0.1667, 0.4763], ["N", 0.8333, 0.5, 0.4763], ["N", 0.0, 0.8333, 0.4763], ["N", 1.0, 0.3333, 0.4763], ["Ga", 0.1667, 0.6667, 0.4344], ["Ga", 0.3333, 1.0, 0.4344], ["Ga", 0.1667, 0.1667, 0.4344], ["Ga", 0.3333, 0.5, 0.4344], ["Ga", 0.5, 0.8333, 0.4344], ["Ga", 0.5, 0.3333, 0.4344], ["Ga", 0.6667, 0.6667, 0.4344], ["Ga", 0.8333, 1.0, 0.4344], ["Ga", 0.6667, 0.1667, 0.4344], ["Ga", 0.8333, 0.5, 0.4344], ["Ga", 0.0, 0.8333, 0.4344], ["Ga", 1.0, 0.3333, 0.4344], ["N", 0.0, 0.5, 0.4206], ["N", 0.1667, 0.8333, 0.4206], ["N", 0.0, 0.0, 0.4206], ["N", 0.1667, 0.3333, 0.4206], ["N", 0.3333, 0.6667, 0.4206], ["N", 0.3333, 0.1667, 0.4206], ["N", 0.5, 0.5, 0.4206], ["N", 0.6667, 0.8333, 0.4206], ["N", 0.5, 0.0, 0.4206], ["N", 0.6667, 0.3333, 0.4206], ["N", 0.8333, 0.6667, 0.4206], ["N", 0.8333, 0.1667, 0.4206], ["Ga", 0.0, 0.5, 0.3787], ["Ga", 0.1667, 0.8333, 0.3787], ["Ga", 0.0, 0.0, 0.3787], ["Ga", 0.1667, 0.3333, 0.3787], ["Ga", 0.3333, 0.6667, 0.3787], ["Ga", 0.3333, 0.1667, 0.3787], ["Ga", 0.5, 0.5, 0.3787], ["Ga", 0.6667, 0.8333, 0.3787], ["Ga", 0.5, 0.0, 0.3787], ["Ga", 0.6667, 0.3333, 0.3787], ["Ga", 0.8333, 0.6667, 0.3787], ["Ga", 0.8333, 0.1667, 0.3787], ["N", 0.1667, 0.6667, 0.365], ["N", 0.3333, 1.0, 0.365], ["N", 0.1667, 0.1667, 0.365], ["N", 0.3333, 0.5, 0.365], ["N", 0.5, 0.8333, 0.365], ["N", 0.5, 0.3333, 0.365], ["N", 0.6667, 0.6667, 0.365], ["N", 0.8333, 1.0, 0.365], ["N", 0.6667, 0.1667, 0.365], ["N", 0.8333, 0.5, 0.365], ["N", 0.0, 0.8333, 0.365], ["N", 1.0, 0.3333, 0.365], ["H", 0.3333, 1.0, 0.3431], ["H", 0.1667, 0.1667, 0.3431], ["H", 0.3333, 0.5, 0.3431], ["H", 0.5, 0.8333, 0.3431], ["H", 0.6667, 0.6667, 0.3431], ["H", 0.6667, 0.1667, 0.3431], ["H", 0.8333, 0.5, 0.3431], ["H", 0.0, 0.8333, 0.3431], ["H", 1.0, 0.3333, 0.3431], ["Ga", 0.0017, 0.4971, 0.9968], ["Ga", 0.1665, 0.8343, 0.0024], ["Ga", 0.9975, 0.996, 0.0003], ["Ga", 0.1645, 0.3326, 0.9996], ["Ga", 0.3324, 0.6663, 0.002], ["Ga", 0.3297, 0.1613, 0.0009], ["Ga", 0.5027, 0.5072, 0.9985], ["Ga", 0.6709, 0.8364, 0.0024], ["Ga", 0.4989, 0.9991, 0.0003], ["Ga", 0.6687, 0.3341, 0.0057], ["Ga", 0.8361, 0.6652, 0.9964], ["Ga", 0.837, 0.1685, 0.997], ["N", 0.1639, 0.6635, 0.0134], ["N", 0.3359, 0.0011, 0.0153], ["N", 0.1667, 0.1668, 0.0133], ["N", 0.3332, 0.498, 0.0137], ["N", 0.4998, 0.8349, 0.0145], ["N", 0.4993, 0.3355, 0.0114], ["N", 0.6703, 0.6668, 0.0133], ["N", 0.8338, 0.0043, 0.0142], ["N", 0.6668, 0.1652, 0.013], ["N", 0.8369, 0.4983, 0.0134], ["N", 0.9985, 0.8287, 0.0146], ["N", 0.9998, 0.3339, 0.0136], ["Ga", 0.1654, 0.6653, 0.0555], ["Ga", 0.3338, 1.0, 0.0565], ["Ga", 0.1658, 0.1666, 0.0554], ["Ga", 0.333, 0.4991, 0.0556], ["Ga", 0.5, 0.8337, 0.0561], ["Ga", 0.4989, 0.3341, 0.0558], ["Ga", 0.668, 0.6665, 0.0552], ["Ga", 0.8339, 0.0014, 0.0556], ["Ga", 0.6676, 0.165, 0.0558], ["Ga", 0.8363, 0.5022, 0.0556], ["Ga", 0.999, 0.8324, 0.0557], ["Ga", 0.9996, 0.3336, 0.055], ["N", 0.0, 0.5, 0.0694], ["N", 0.1667, 0.8333, 0.0694], ["N", 0.0, 0.0, 0.0694], ["N", 0.1667, 0.3333, 0.0694], ["N", 0.3333, 0.6667, 0.0694], ["N", 0.3333, 0.1667, 0.0694], ["N", 0.5, 0.5, 0.0694], ["N", 0.6667, 0.8333, 0.0694], ["N", 0.5, 0.0, 0.0694], ["N", 0.6667, 0.3333, 0.0694], ["N", 0.8333, 0.6667, 0.0694], ["N", 0.8333, 0.1667, 0.0694], ["Ga", 0.0, 0.5, 0.1113], ["Ga", 0.1667, 0.8333, 0.1113], ["Ga", 0.0, 0.0, 0.1113], ["Ga", 0.1667, 0.3333, 0.1113], ["Ga", 0.3333, 0.6667, 0.1113], ["Ga", 0.3333, 0.1667, 0.1113], ["Ga", 0.5, 0.5, 0.1113], ["Ga", 0.6667, 0.8333, 0.1113], ["Ga", 0.5, 0.0, 0.1113], ["Ga", 0.6667, 0.3333, 0.1113], ["Ga", 0.8333, 0.6667, 0.1113], ["Ga", 0.8333, 0.1667, 0.1113], ["N", 0.1667, 0.6667, 0.1251], ["N", 0.3333, 1.0, 0.1251], ["N", 0.1667, 0.1667, 0.1251], ["N", 0.3333, 0.5, 0.1251], ["N", 0.5, 0.8333, 0.1251], ["N", 0.5, 0.3333, 0.1251], ["N", 0.6667, 0.6667, 0.1251], ["N", 0.8333, 1.0, 0.1251], ["N", 0.6667, 0.1667, 0.1251], ["N", 0.8333, 0.5, 0.1251], ["N", 0.0, 0.8333, 0.1251], ["N", 1.0, 0.3333, 0.1251], ["Ga", 0.1667, 0.6667, 0.167], ["Ga", 0.3333, 1.0, 0.167], ["Ga", 0.1667, 0.1667, 0.167], ["Ga", 0.3333, 0.5, 0.167], ["Ga", 0.5, 0.8333, 0.167], ["Ga", 0.5, 0.3333, 0.167], ["Ga", 0.6667, 0.6667, 0.167], ["Ga", 0.8333, 1.0, 0.167], ["Ga", 0.6667, 0.1667, 0.167], ["Ga", 0.8333, 0.5, 0.167], ["Ga", 0.0, 0.8333, 0.167], ["Ga", 1.0, 0.3333, 0.167], ["N", 0.0, 0.5, 0.1807], ["N", 0.1667, 0.8333, 0.1807], ["N", 0.0, 0.0, 0.1807], ["N", 0.1667, 0.3333, 0.1807], ["N", 0.3333, 0.6667, 0.1807], ["N", 0.3333, 0.1667, 0.1807], ["N", 0.5, 0.5, 0.1807], ["N", 0.6667, 0.8333, 0.1807], ["N", 0.5, 0.0, 0.1807], ["N", 0.6667, 0.3333, 0.1807], ["N", 0.8333, 0.6667, 0.1807], ["N", 0.8333, 0.1667, 0.1807], ["Ga", 0.0, 0.5, 0.2227], ["Ga", 0.1667, 0.8333, 0.2227], ["Ga", 0.0, 0.0, 0.2227], ["Ga", 0.1667, 0.3333, 0.2227], ["Ga", 0.3333, 0.6667, 0.2227], ["Ga", 0.3333, 0.1667, 0.2227], ["Ga", 0.5, 0.5, 0.2227], ["Ga", 0.6667, 0.8333, 0.2227], ["Ga", 0.5, 0.0, 0.2227], ["Ga", 0.6667, 0.3333, 0.2227], ["Ga", 0.8333, 0.6667, 0.2227], ["Ga", 0.8333, 0.1667, 0.2227], ["N", 0.1667, 0.6667, 0.2364], ["N", 0.3333, 1.0, 0.2364], ["N", 0.1667, 0.1667, 0.2364], ["N", 0.3333, 0.5, 0.2364], ["N", 0.5, 0.8333, 0.2364], ["N", 0.5, 0.3333, 0.2364], ["N", 0.6667, 0.6667, 0.2364], ["N", 0.8333, 1.0, 0.2364], ["N", 0.6667, 0.1667, 0.2364], ["N", 0.8333, 0.5, 0.2364], ["N", 0.0, 0.8333, 0.2364], ["N", 1.0, 0.3333, 0.2364], ["H", 0.3333, 1.0, 0.2582], ["H", 0.1667, 0.1667, 0.2582], ["H", 0.3333, 0.5, 0.2582], ["H", 0.5, 0.8333, 0.2582], ["H", 0.6667, 0.6667, 0.2582], ["H", 0.6667, 0.1667, 0.2582], ["H", 0.8333, 0.5, 0.2582], ["H", 0.0, 0.8333, 0.2582], ["H", 1.0, 0.3333, 0.2582], ["Si", 0.8966, 0.5489, 0.9386], ["Si", 0.1825, 0.5018, 0.8238], ["O", 0.6541, 0.6064, 0.6939], ["O", 0.8641, 0.9368, 0.6769], ["O", 0.3052, 0.9443, 0.9152], ["N", 0.2342, 0.6132, 0.7056], ["N", 0.8015, 0.8842, 0.8307], ["O", 0.8328, 0.7556, 0.7356], ["O", 0.4877, 0.0113, 0.9592], ["O", 0.5254, 0.914, 0.8716], ["Si", 0.1665, 0.4273, 0.8896], ["Si", 0.6439, 0.3029, 0.9042], ["O", 0.5701, 0.5628, 0.7473], ["Y", 0.3158, 0.282, 0.9262], ["N", 0.2693, 0.8513, 0.8038], ["O", 0.9637, 0.5104, 0.7068], ["Si", 0.497, 0.6843, 0.95], ["O", 0.6366, 0.8242, 0.9632], ["O", 0.6232, 0.2897, 0.64], ["O", 0.66, 0.1613, 0.895], ["O", 0.2741, 0.8318, 0.6838], ["Si", 0.279, 0.7794, 0.7163], ["O", 0.9722, 0.9591, 0.9634], ["N", 0.0057, 0.1221, 0.8605], ["O", 0.5743, 0.6378, 0.8058], ["O", 0.5129, 0.3495, 0.6832], ["O", 0.7424, 0.4756, 0.7303], ["Si", 0.5625, 0.873, 0.7069], ["O", 0.212, 0.0504, 0.8267], ["O", 0.5138, 0.7433, 0.918], ["N", 0.0303, 0.2944, 0.9083], ["Si", 0.9426, 0.867, 0.6618], ["O", 0.9119, 0.4477, 0.6419], ["O", 0.8266, 0.276, 0.7386], ["O", 0.7532, 0.1042, 0.8442], ["N", 0.7812, 0.1596, 0.6427], ["O", 0.357, 0.2293, 0.8644], ["Si", 0.3391, 0.0005, 0.9483], ["O", 0.0878, 0.4824, 0.7532], ["N", 0.1281, 0.0853, 0.9085], ["Y", 0.0953, 0.6633, 0.7783], ["Si", 0.1778, 0.1682, 0.6539], ["O", 0.641, 0.3712, 0.8733], ["O", 0.1649, 0.7884, 0.7357], ["O", 0.7833, 0.6317, 0.8312], ["O", 0.1292, 0.2728, 0.6402], ["Y", 0.6813, 0.0084, 0.9305], ["O", 0.7457, 0.3017, 0.6875], ["O", 0.202, 0.8643, 0.6382], ["Si", 0.1817, 0.9413, 0.8012], ["O", 0.9563, 0.0362, 0.7409], ["O", 0.2086, 0.5903, 0.8931], ["N", 0.889, 0.7181, 0.6429], ["Si", 0.6153, 0.0748, 0.8628], ["N", 0.0081, 0.4877, 0.9542], ["O", 0.1449, 0.3311, 0.9598], ["Y", 0.2021, 0.7011, 0.9306], ["O", 0.1552, 0.4114, 0.8535], ["Y", 0.383, 0.5234, 0.7655], ["Si", 0.9031, 0.7975, 0.8345], ["Si", 0.5117, 0.279, 0.8519], ["O", 0.6653, 0.8767, 0.6375], ["O", 0.5259, 0.1384, 0.8461], ["Si", 0.3361, 0.606, 0.678], ["O", 0.9926, 0.8393, 0.8635], ["O", 0.4888, 0.7409, 0.685], ["N", 0.8351, 0.6354, 0.9577], ["Si", 0.8045, 0.886, 0.7445], ["O", 0.7494, 0.8608, 0.7767], ["N", 0.7018, 0.9154, 0.7249], ["Y", 0.1203, 0.9809, 0.7255], ["Y", 0.8649, 0.1036, 0.6973], ["O", 0.5464, 0.8605, 0.8086], ["O", 0.283, 0.6202, 0.646], ["O", 0.3518, 0.676, 0.962], ["N", 0.3526, 0.4642, 0.6874], ["N", 0.8445, 0.1848, 0.9568], ["Si", 0.8071, 0.382, 0.7182], ["Si", 0.4683, 0.2316, 0.6594], ["O", 0.4111, 0.0855, 0.6765], ["Y", 0.0399, 0.6704, 0.6656], ["Si", 0.6353, 0.9944, 0.6493], ["Si", 0.3452, 0.9415, 0.6574], ["O", 0.3283, 0.6843, 0.7761], ["O", 0.5319, 0.5307, 0.6422], ["Si", 0.3747, 0.7839, 0.8045], ["O", 0.0557, 0.5125, 0.8115], ["N", 0.3342, 0.2034, 0.6381], ["Si", 0.0012, 0.1209, 0.897], ["O", 0.4391, 0.871, 0.7265], ["O", 0.211, 0.8571, 0.9637], ["Y", 0.9336, 0.8459, 0.9279], ["O", 0.0552, 0.0081, 0.6398], ["O", 0.3205, 0.6579, 0.8309], ["N", 0.4795, 0.9665, 0.637], ["O", 0.5562, 0.5937, 0.8603], ["Si", 0.6982, 0.5977, 0.7268], ["O", 0.5004, 0.257, 0.9202], ["O", 0.0102, 0.8132, 0.8066], ["O", 0.2431, 0.3264, 0.7416], ["Si", 0.6144, 0.5596, 0.8324], ["Si", 0.516, 0.4955, 0.6759], ["Y", 0.2077, 0.9972, 0.8758], ["Si", 0.2164, 0.3184, 0.7058], ["Si", 0.877, 0.0671, 0.8361], ["O", 0.0036, 0.6756, 0.9166], ["Si", 0.7751, 0.3041, 0.6535], ["O", 0.8487, 0.9944, 0.9089], ["O", 0.6274, 0.0066, 0.6842], ["O", 0.228, 0.411, 0.8021], ["Y", 0.0103, 0.2561, 0.7634], ["Y", 0.1906, 0.2332, 0.8329], ["O", 0.9647, 0.1537, 0.8068], ["Si", 0.0862, 0.476, 0.7182], ["O", 0.3218, 0.1298, 0.9611], ["O", 0.3135, 0.435, 0.8966], ["N", 0.1787, 0.1626, 0.6906], ["O", 0.184, 0.0058, 0.7702], ["Si", 0.6659, 0.8132, 0.8061], ["O", 0.5369, 0.3897, 0.8253], ["O", 0.4874, 0.5363, 0.9587], ["N", 0.0618, 0.3221, 0.7067], ["Si", 0.9995, 0.3201, 0.9449], ["O", 0.7824, 0.41, 0.9211], ["O", 0.0362, 0.8463, 0.687], ["Y", 0.4414, 0.6859, 0.8751]]}, "structure_after_r2scan": {"lattice_angstrom": [[9.567, 5.524, 0.0], [-9.567, 5.524, 0.0], [0.0, 0.0, 46.657]], "sites_fractional": [["Ga", 0.9861, 0.4908, 0.6016], ["Ga", 0.1677, 0.8385, 0.5994], ["Ga", 0.0048, 0.0007, 0.5997], ["Ga", 0.1634, 0.3278, 0.6027], ["Ga", 0.3273, 0.6601, 0.6059], ["Ga", 0.3325, 0.1706, 0.5989], ["Ga", 0.5029, 0.5032, 0.6038], ["Ga", 0.6638, 0.8333, 0.6001], ["Ga", 0.4921, 0.9921, 0.5978], ["Ga", 0.6579, 0.3279, 0.5977], ["Ga", 0.8359, 0.6737, 0.6053], ["Ga", 0.8309, 0.1641, 0.6024], ["N", 0.1598, 0.6609, 0.5904], ["N", 0.3322, 0.0034, 0.5855], ["N", 0.1653, 0.1671, 0.5858], ["N", 0.3315, 0.4974, 0.5902], ["N", 0.4899, 0.8213, 0.5866], ["N", 0.4994, 0.3386, 0.5865], ["N", 0.6687, 0.6683, 0.5886], ["N", 0.8368, 0.0021, 0.5878], ["N", 0.6637, 0.163, 0.5863], ["N", 0.8262, 0.5003, 0.5883], ["N", 0.0006, 0.8338, 0.5865], ["N", 0.9973, 0.3317, 0.5887], ["Ga", 0.1666, 0.6655, 0.5468], ["Ga", 0.3331, 0.0007, 0.5446], ["Ga", 0.1661, 0.1668, 0.545], ["Ga", 0.3335, 0.5001, 0.5473], ["Ga", 0.4981, 0.8302, 0.5455], ["Ga", 0.4997, 0.3349, 0.5451], ["Ga", 0.6674, 0.6664, 0.5467], ["Ga", 0.8341, 0.0007, 0.5459], ["Ga", 0.6669, 0.1661, 0.545], ["Ga", 0.8329, 0.5017, 0.5461], ["Ga", 0.9994, 0.8331, 0.5454], ["Ga", 0.9998, 0.3328, 0.5463], ["N", 0.0, 0.5, 0.532], ["N", 0.1667, 0.8333, 0.532], ["N", 0.0, 0.0, 0.532], ["N", 0.1667, 0.3333, 0.532], ["N", 0.3333, 0.6667, 0.532], ["N", 0.3333, 0.1667, 0.532], ["N", 0.5, 0.5, 0.532], ["N", 0.6667, 0.8333, 0.532], ["N", 0.5, 0.0, 0.532], ["N", 0.6667, 0.3333, 0.532], ["N", 0.8333, 0.6667, 0.532], ["N", 0.8333, 0.1667, 0.532], ["Ga", 0.0, 0.5, 0.49], ["Ga", 0.1667, 0.8333, 0.49], ["Ga", 0.0, 0.0, 0.49], ["Ga", 0.1667, 0.3333, 0.49], ["Ga", 0.3333, 0.6667, 0.49], ["Ga", 0.3333, 0.1667, 0.49], ["Ga", 0.5, 0.5, 0.49], ["Ga", 0.6667, 0.8333, 0.49], ["Ga", 0.5, 0.0, 0.49], ["Ga", 0.6667, 0.3333, 0.49], ["Ga", 0.8333, 0.6667, 0.49], ["Ga", 0.8333, 0.1667, 0.49], ["N", 0.1667, 0.6667, 0.4763], ["N", 0.3333, 1.0, 0.4763], ["N", 0.1667, 0.1667, 0.4763], ["N", 0.3333, 0.5, 0.4763], ["N", 0.5, 0.8333, 0.4763], ["N", 0.5, 0.3333, 0.4763], ["N", 0.6667, 0.6667, 0.4763], ["N", 0.8333, 1.0, 0.4763], ["N", 0.6667, 0.1667, 0.4763], ["N", 0.8333, 0.5, 0.4763], ["N", 0.0, 0.8333, 0.4763], ["N", 1.0, 0.3333, 0.4763], ["Ga", 0.1667, 0.6667, 0.4344], ["Ga", 0.3333, 1.0, 0.4344], ["Ga", 0.1667, 0.1667, 0.4344], ["Ga", 0.3333, 0.5, 0.4344], ["Ga", 0.5, 0.8333, 0.4344], ["Ga", 0.5, 0.3333, 0.4344], ["Ga", 0.6667, 0.6667, 0.4344], ["Ga", 0.8333, 1.0, 0.4344], ["Ga", 0.6667, 0.1667, 0.4344], ["Ga", 0.8333, 0.5, 0.4344], ["Ga", 0.0, 0.8333, 0.4344], ["Ga", 1.0, 0.3333, 0.4344], ["N", 0.0, 0.5, 0.4206], ["N", 0.1667, 0.8333, 0.4206], ["N", 0.0, 0.0, 0.4206], ["N", 0.1667, 0.3333, 0.4206], ["N", 0.3333, 0.6667, 0.4206], ["N", 0.3333, 0.1667, 0.4206], ["N", 0.5, 0.5, 0.4206], ["N", 0.6667, 0.8333, 0.4206], ["N", 0.5, 0.0, 0.4206], ["N", 0.6667, 0.3333, 0.4206], ["N", 0.8333, 0.6667, 0.4206], ["N", 0.8333, 0.1667, 0.4206], ["Ga", 0.0, 0.5, 0.3787], ["Ga", 0.1667, 0.8333, 0.3787], ["Ga", 0.0, 0.0, 0.3787], ["Ga", 0.1667, 0.3333, 0.3787], ["Ga", 0.3333, 0.6667, 0.3787], ["Ga", 0.3333, 0.1667, 0.3787], ["Ga", 0.5, 0.5, 0.3787], ["Ga", 0.6667, 0.8333, 0.3787], ["Ga", 0.5, 0.0, 0.3787], ["Ga", 0.6667, 0.3333, 0.3787], ["Ga", 0.8333, 0.6667, 0.3787], ["Ga", 0.8333, 0.1667, 0.3787], ["N", 0.1667, 0.6667, 0.365], ["N", 0.3333, 1.0, 0.365], ["N", 0.1667, 0.1667, 0.365], ["N", 0.3333, 0.5, 0.365], ["N", 0.5, 0.8333, 0.365], ["N", 0.5, 0.3333, 0.365], ["N", 0.6667, 0.6667, 0.365], ["N", 0.8333, 1.0, 0.365], ["N", 0.6667, 0.1667, 0.365], ["N", 0.8333, 0.5, 0.365], ["N", 0.0, 0.8333, 0.365], ["N", 1.0, 0.3333, 0.365], ["H", 0.3333, 1.0, 0.3431], ["H", 0.1667, 0.1667, 0.3431], ["H", 0.3333, 0.5, 0.3431], ["H", 0.5, 0.8333, 0.3431], ["H", 0.6667, 0.6667, 0.3431], ["H", 0.6667, 0.1667, 0.3431], ["H", 0.8333, 0.5, 0.3431], ["H", 0.0, 0.8333, 0.3431], ["H", 1.0, 0.3333, 0.3431], ["Ga", 0.0024, 0.4976, 0.9969], ["Ga", 0.167, 0.8352, 0.0024], ["Ga", 0.9974, 0.9962, 0.9999], ["Ga", 0.1648, 0.3332, 0.9996], ["Ga", 0.3328, 0.6672, 0.0023], ["Ga", 0.33, 0.162, 0.0009], ["Ga", 0.5031, 0.5085, 0.9984], ["Ga", 0.6714, 0.8372, 0.0024], ["Ga", 0.4993, 0.9999, 0.0003], ["Ga", 0.6694, 0.3352, 0.0052], ["Ga", 0.8365, 0.6657, 0.9965], ["Ga", 0.8378, 0.1696, 0.9968], ["N", 0.1645, 0.6647, 0.0135], ["N", 0.3364, 0.0019, 0.0154], ["N", 0.1666, 0.1669, 0.0132], ["N", 0.3338, 0.4989, 0.0138], ["N", 0.5004, 0.8358, 0.0147], ["N", 0.4998, 0.3367, 0.0115], ["N", 0.6707, 0.6676, 0.0134], ["N", 0.8343, 0.0049, 0.0142], ["N", 0.6672, 0.1662, 0.013], ["N", 0.8377, 0.4989, 0.0135], ["N", 0.9993, 0.8299, 0.0145], ["N", 0.0006, 0.3346, 0.0137], ["Ga", 0.1654, 0.6655, 0.0555], ["Ga", 0.3339, 0.0, 0.0564], ["Ga", 0.1657, 0.1666, 0.0552], ["Ga", 0.333, 0.4991, 0.0555], ["Ga", 0.5001, 0.8339, 0.0561], ["Ga", 0.4989, 0.3343, 0.0555], ["Ga", 0.668, 0.6666, 0.0551], ["Ga", 0.834, 0.0015, 0.0555], ["Ga", 0.6675, 0.1652, 0.0556], ["Ga", 0.8364, 0.5022, 0.0555], ["Ga", 0.9991, 0.8325, 0.0555], ["Ga", 0.9997, 0.3337, 0.055], ["N", 0.0, 0.5, 0.0694], ["N", 0.1667, 0.8333, 0.0694], ["N", 0.0, 0.0, 0.0694], ["N", 0.1667, 0.3333, 0.0694], ["N", 0.3333, 0.6667, 0.0694], ["N", 0.3333, 0.1667, 0.0694], ["N", 0.5, 0.5, 0.0694], ["N", 0.6667, 0.8333, 0.0694], ["N", 0.5, 0.0, 0.0694], ["N", 0.6667, 0.3333, 0.0694], ["N", 0.8333, 0.6667, 0.0694], ["N", 0.8333, 0.1667, 0.0694], ["Ga", 0.0, 0.5, 0.1113], ["Ga", 0.1667, 0.8333, 0.1113], ["Ga", 0.0, 0.0, 0.1113], ["Ga", 0.1667, 0.3333, 0.1113], ["Ga", 0.3333, 0.6667, 0.1113], ["Ga", 0.3333, 0.1667, 0.1113], ["Ga", 0.5, 0.5, 0.1113], ["Ga", 0.6667, 0.8333, 0.1113], ["Ga", 0.5, 0.0, 0.1113], ["Ga", 0.6667, 0.3333, 0.1113], ["Ga", 0.8333, 0.6667, 0.1113], ["Ga", 0.8333, 0.1667, 0.1113], ["N", 0.1667, 0.6667, 0.1251], ["N", 0.3333, 1.0, 0.1251], ["N", 0.1667, 0.1667, 0.1251], ["N", 0.3333, 0.5, 0.1251], ["N", 0.5, 0.8333, 0.1251], ["N", 0.5, 0.3333, 0.1251], ["N", 0.6667, 0.6667, 0.1251], ["N", 0.8333, 1.0, 0.1251], ["N", 0.6667, 0.1667, 0.1251], ["N", 0.8333, 0.5, 0.1251], ["N", 0.0, 0.8333, 0.1251], ["N", 1.0, 0.3333, 0.1251], ["Ga", 0.1667, 0.6667, 0.167], ["Ga", 0.3333, 1.0, 0.167], ["Ga", 0.1667, 0.1667, 0.167], ["Ga", 0.3333, 0.5, 0.167], ["Ga", 0.5, 0.8333, 0.167], ["Ga", 0.5, 0.3333, 0.167], ["Ga", 0.6667, 0.6667, 0.167], ["Ga", 0.8333, 1.0, 0.167], ["Ga", 0.6667, 0.1667, 0.167], ["Ga", 0.8333, 0.5, 0.167], ["Ga", 0.0, 0.8333, 0.167], ["Ga", 1.0, 0.3333, 0.167], ["N", 0.0, 0.5, 0.1807], ["N", 0.1667, 0.8333, 0.1807], ["N", 0.0, 0.0, 0.1807], ["N", 0.1667, 0.3333, 0.1807], ["N", 0.3333, 0.6667, 0.1807], ["N", 0.3333, 0.1667, 0.1807], ["N", 0.5, 0.5, 0.1807], ["N", 0.6667, 0.8333, 0.1807], ["N", 0.5, 0.0, 0.1807], ["N", 0.6667, 0.3333, 0.1807], ["N", 0.8333, 0.6667, 0.1807], ["N", 0.8333, 0.1667, 0.1807], ["Ga", 0.0, 0.5, 0.2227], ["Ga", 0.1667, 0.8333, 0.2227], ["Ga", 0.0, 0.0, 0.2227], ["Ga", 0.1667, 0.3333, 0.2227], ["Ga", 0.3333, 0.6667, 0.2227], ["Ga", 0.3333, 0.1667, 0.2227], ["Ga", 0.5, 0.5, 0.2227], ["Ga", 0.6667, 0.8333, 0.2227], ["Ga", 0.5, 0.0, 0.2227], ["Ga", 0.6667, 0.3333, 0.2227], ["Ga", 0.8333, 0.6667, 0.2227], ["Ga", 0.8333, 0.1667, 0.2227], ["N", 0.1667, 0.6667, 0.2364], ["N", 0.3333, 1.0, 0.2364], ["N", 0.1667, 0.1667, 0.2364], ["N", 0.3333, 0.5, 0.2364], ["N", 0.5, 0.8333, 0.2364], ["N", 0.5, 0.3333, 0.2364], ["N", 0.6667, 0.6667, 0.2364], ["N", 0.8333, 1.0, 0.2364], ["N", 0.6667, 0.1667, 0.2364], ["N", 0.8333, 0.5, 0.2364], ["N", 0.0, 0.8333, 0.2364], ["N", 1.0, 0.3333, 0.2364], ["H", 0.3333, 1.0, 0.2582], ["H", 0.1667, 0.1667, 0.2582], ["H", 0.3333, 0.5, 0.2582], ["H", 0.5, 0.8333, 0.2582], ["H", 0.6667, 0.6667, 0.2582], ["H", 0.6667, 0.1667, 0.2582], ["H", 0.8333, 0.5, 0.2582], ["H", 0.0, 0.8333, 0.2582], ["H", 1.0, 0.3333, 0.2582], ["Si", 0.9006, 0.5507, 0.939], ["Si", 0.1883, 0.5045, 0.8241], ["O", 0.6562, 0.6047, 0.6945], ["O", 0.8661, 0.936, 0.6764], ["O", 0.3081, 0.9469, 0.9154], ["N", 0.2381, 0.6132, 0.7059], ["N", 0.806, 0.8871, 0.8313], ["O", 0.8341, 0.7521, 0.7363], ["O", 0.4891, 0.0126, 0.9596], ["O", 0.5315, 0.9187, 0.8722], ["Si", 0.1694, 0.4308, 0.8899], ["Si", 0.649, 0.3053, 0.9047], ["O", 0.5708, 0.5608, 0.7478], ["Y", 0.3207, 0.284, 0.9257], ["N", 0.2741, 0.853, 0.8043], ["O", 0.967, 0.511, 0.7076], ["Si", 0.4971, 0.6871, 0.9501], ["O", 0.6375, 0.8261, 0.9633], ["O", 0.6263, 0.2899, 0.6403], ["O", 0.666, 0.1652, 0.8952], ["O", 0.2773, 0.8319, 0.6841], ["Si", 0.2838, 0.7795, 0.7166], ["O", 0.9691, 0.9568, 0.9632], ["N", 0.012, 0.1252, 0.8609], ["O", 0.5779, 0.6406, 0.8067], ["O", 0.5151, 0.3478, 0.6838], ["O", 0.7429, 0.4728, 0.7307], ["Si", 0.5673, 0.873, 0.707], ["O", 0.2179, 0.0525, 0.8273], ["O", 0.511, 0.7469, 0.9183], ["N", 0.0324, 0.2969, 0.9084], ["Si", 0.9458, 0.8665, 0.662], ["O", 0.9156, 0.4488, 0.642], ["O", 0.8302, 0.2754, 0.7388], ["O", 0.7595, 0.1083, 0.8448], ["N", 0.7844, 0.1605, 0.6427], ["O", 0.3614, 0.2323, 0.8655], ["Si", 0.3411, 0.0026, 0.9484], ["O", 0.0937, 0.4821, 0.7534], ["N", 0.1315, 0.0884, 0.9092], ["Y", 0.1012, 0.6644, 0.7785], ["Si", 0.1805, 0.1677, 0.6542], ["O", 0.6445, 0.3749, 0.8742], ["O", 0.17, 0.7886, 0.736], ["O", 0.7867, 0.6341, 0.8319], ["O", 0.1327, 0.2726, 0.6404], ["Y", 0.6834, 0.0099, 0.9298], ["O", 0.7509, 0.3036, 0.6876], ["O", 0.2053, 0.8629, 0.6384], ["Si", 0.1864, 0.9425, 0.8018], ["O", 0.9598, 0.0341, 0.7411], ["O", 0.2105, 0.5937, 0.893], ["N", 0.8931, 0.7172, 0.6432], ["Si", 0.6213, 0.0791, 0.863], ["N", 0.0114, 0.4896, 0.9546], ["O", 0.1458, 0.3315, 0.9601], ["Y", 0.2067, 0.7049, 0.9303], ["O", 0.1614, 0.4147, 0.8539], ["Y", 0.3819, 0.5217, 0.7653], ["Si", 0.9067, 0.7999, 0.835], ["Si", 0.5156, 0.2823, 0.8526], ["O", 0.6677, 0.877, 0.6374], ["O", 0.5324, 0.1434, 0.8465], ["Si", 0.3392, 0.6055, 0.6782], ["O", 0.9938, 0.8402, 0.8645], ["O", 0.4921, 0.7408, 0.6851], ["N", 0.8364, 0.6351, 0.958], ["Si", 0.808, 0.8841, 0.745], ["O", 0.754, 0.8613, 0.7772], ["N", 0.7061, 0.914, 0.7251], ["Y", 0.127, 0.9833, 0.7261], ["Y", 0.8705, 0.1029, 0.6977], ["O", 0.5518, 0.8642, 0.8089], ["O", 0.2857, 0.6205, 0.6462], ["O", 0.3523, 0.6782, 0.9625], ["N", 0.3556, 0.4637, 0.6876], ["N", 0.8458, 0.1858, 0.9568], ["Si", 0.8101, 0.3815, 0.7186], ["Si", 0.4713, 0.2309, 0.6597], ["O", 0.4148, 0.085, 0.6769], ["Y", 0.0437, 0.6702, 0.6666], ["Si", 0.6394, 0.9953, 0.6496], ["Si", 0.3483, 0.9412, 0.6577], ["O", 0.3329, 0.6862, 0.7763], ["O", 0.5356, 0.5282, 0.6425], ["Si", 0.3802, 0.7869, 0.8046], ["O", 0.0618, 0.5153, 0.8117], ["N", 0.337, 0.2021, 0.6385], ["Si", 0.0054, 0.1239, 0.8972], ["O", 0.4439, 0.8717, 0.7266], ["O", 0.2128, 0.859, 0.9638], ["Y", 0.9342, 0.8458, 0.9274], ["O", 0.0584, 0.0078, 0.6399], ["O", 0.3262, 0.661, 0.8312], ["N", 0.4829, 0.9665, 0.6374], ["O", 0.5608, 0.5957, 0.8613], ["Si", 0.699, 0.5952, 0.7275], ["O", 0.5061, 0.2579, 0.9211], ["O", 0.0152, 0.8157, 0.8076], ["O", 0.2452, 0.3239, 0.7416], ["Si", 0.6179, 0.5625, 0.8331], ["Si", 0.5185, 0.4939, 0.6763], ["Y", 0.208, 0.9987, 0.8761], ["Si", 0.2185, 0.3177, 0.706], ["Si", 0.8829, 0.0702, 0.8365], ["O", 0.0077, 0.6784, 0.9172], ["Si", 0.7788, 0.3049, 0.6536], ["O", 0.8516, 0.997, 0.9087], ["O", 0.6331, 0.0072, 0.6844], ["O", 0.2348, 0.4137, 0.8027], ["Y", 0.0113, 0.2546, 0.7637], ["Y", 0.1964, 0.236, 0.8331], ["O", 0.9708, 0.1564, 0.8073], ["Si", 0.0898, 0.4757, 0.7185], ["O", 0.3232, 0.1314, 0.9613], ["O", 0.3162, 0.4397, 0.8976], ["N", 0.1801, 0.1618, 0.6907], ["O", 0.1874, 0.0058, 0.7707], ["Si", 0.6707, 0.8156, 0.8066], ["O", 0.5395, 0.3924, 0.8261], ["O", 0.4885, 0.5394, 0.9587], ["N", 0.065, 0.3227, 0.7066], ["Si", 0.0013, 0.3212, 0.9449], ["O", 0.7878, 0.4121, 0.9214], ["O", 0.0394, 0.8468, 0.6872], ["Y", 0.4451, 0.6889, 0.8749]]}, "definitions": "The barrier for holes is the channel's valence edge less the insulator's, and that for electrons is the insulator's conduction edge less the channel's. By our own rule, the glass's valence edge passes over one filled level for every 20 anions, which in oxides usually puts it 0.2 to 0.7 eV under the highest, and with nitrogen can put it further. Its conduction edge passes over up to as many empty levels that are spread over fewer than ten atoms.", "run_times": ["r²SCAN and HSE06 on the channel's crystal (4 atoms): 11 s on 16 vCPUs (Intel Xeon).", "melt, quench and vibrations of the glass with PET-MAD, 6 runs (115 atoms): 2,150 to 2,981 s each on 4 vCPUs (AMD EPYC).", "r²SCAN relaxation of the glass in the DFT code, 6 runs (115 atoms): 141 to 360 s each on 16 vCPUs (AMD EPYC, Intel Xeon).", "levels of the glass in the DFT code, once with HSE06 and twice with dielectric-dependent PBE0, 6 runs (115 atoms): 164 to 288 s each on 16 vCPUs (AMD EPYC, Intel Xeon).", "melt and quench of the insulator on the channel with PET-MAD, 10 runs (294 atoms): 1,174 to 3,947 s each on 16 vCPUs (AMD EPYC, Intel Xeon).", "r²SCAN relaxation of the stack in the DFT code, 10 runs (384 atoms): 326 to 745 s each on 16 vCPUs (AMD EPYC, Intel Xeon)."]}